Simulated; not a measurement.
{"property": "capture of carriers at a defect's level", "host": "wurtzite GaN", "formula": "GaN", "space_group": "P6_3mc", "defect": "an interstitial W", "symbol": "W_i", "level": "(+3/+2)", "method": "Every value is calculated by DFT, and not measured, in our plane-wave PAW DFT code. Each is under its method's name: the screened hybrid HSE06; DD-r²SCAN, which is r²SCAN with a share of 1/ε∞ = 0.184 of unscreened exact exchange; the middle-range hybrid HISS; or plain r²SCAN, whose gap is too narrow. The cell has 156 sites, on r²SCAN's lattice, with one mean-value k-point and smooth cutoffs centred on 480 eV (HSE06 and HISS) and 510 eV (DD-r²SCAN and r²SCAN). Each charge's start came from a search of many sites, shapes and spins in r²SCAN and HSE06. HSE06 relaxed those starts. To find two states that a downhill path joins, one charge's structure is then given the other charge and relaxed. Each method relaxed both states at those spins, and followed each along the line through the minima, with closed shells kept unpolarised. Lower electronic states were searched for at both minima's structures, and not at the other points. The points take a looser SCF tolerance than the default, which moved a test's energy by under 0.2 meV. Where the carrier leaves its orbital on the defect, the difference of the two curves is extended as a straight line. Levels have Kumagai and Oba's correction (Phys. Rev. B 89, 195205), and count from that method's own band edges. The ions beyond the cell are added, as a second vibration that a point charge displaces, to the relaxation energies, Huang–Rhys factors, light, barriers and cross-sections. Cross-sections follow Alkauskas, Yan and Van de Walle (Phys. Rev. B 90, 075202), on each method's anharmonic curves. All take HSE06's electron–phonon coupling with the bands within 26 meV of the edge, uncorrected for the cell's charge, and a point charge's Sommerfeld factor at HSE06's harmonic mean mass. That analysis is by our own code. There is no spin–orbit coupling, dispersion term, vibrational entropy or narrowing of the gap by vibrations.", "lab_check": {"result": "This kind missed most of the marks that were set before it was compared with measurements. Only its levels passed. The figures are HSE06's, mostly for Si, Ge and GaN, and no gate oxide or silicon nitride was checked.", "levels": "Passed in HSE06 and DD-r²SCAN, and missed in the other two. 55 of 57 were found, and missed by 0.13 eV on average (10% of the gap), and by up to 0.67. DD-r²SCAN's missed by 0.13, HISS's by 0.18 and r²SCAN's by 0.28. Differences within a host missed by 0.14 eV, which is 90% of their mean size, though those over 0.2 eV had the right sign in 93% of pairs. The only three in oxides (Ga₂O₃ and ZnO) were all about 0.4 eV too shallow (34 to 71% of their depth). HSE06's gaps of GaN and AlN are 8% too narrow, and the other hybrids' 5 to 16% too wide. Oxides' gaps may be further off.", "relaxation_energies": "Missed. 20 were too large by 0.17 eV on average (53% of the measured mean), as an offset and not a factor, and the other hybrids' were larger still. In GaN about 0.07 eV of that comes from how the measured ones are defined. Changes within a host were good to 28%, and those over 0.1 eV had the right sign in 96% of pairs. Ten phonon energies were 37% too low, largely as they leave out the ions beyond the cell.", "light": "Missed. All 16 energies were too low, by 0.45 eV on average (17%; DD-r²SCAN's missed by 12% and HISS's by 11%) and by up to 1.3 in ZnO, though changes over 0.2 eV within a host all had the right sign. Ten widths in GaN were within 11% on average, but their order was unreliable.", "cross_sections": "Missed badly. 30 of 44 got a value. The 16 that release under three times their relaxation energy were off by a median factor of 10, and by up to 10⁵. The other 14 were off by a median factor of about 6,000, and by up to 10¹⁰ or more, nearly all too low, as were all 7 at attractive centres.", "barriers": "Missed. The cross-sections' own had a value for only 11, which missed by 0.02 eV on average, or as much as their size. Of the 16 classical barriers on the curves, 8 were under 0.1 eV, and the rest were 0.12 to 2.3 eV. So a high barrier or a small cross-section here doesn't show that the real capture is slow."}, "known_error": "A random sample, of 69 levels of 25 defects, was repeated in HSE06 in a cell about twice as large, at one k-point. In gaps over 2 eV the levels moved by 0.3% of the gap on average, the relaxation energies by 1.5% of their mean and the barriers by 5% of theirs. In narrower gaps those were 1.3%, 7% and 27%, the last mostly in a few cases. Cross-sections typically moved under twofold, but at worst by over 10⁵ (in Ge). By the later, fuller set of those repeats, about one in nine distances between the minima, and one in seven Huang–Rhys factors, moved by 10% or more. Searching 26 crossings in all coordinates changed their barriers by about 20% of their mean, and lowered 5 by over 0.1 eV. In a small cell, VASP's HSE06 repeated 172 sums of the two relaxation energies to 0.3% of their mean in the wider gaps, and to 0.5% in the narrower. In one more it ended in another electronic state, and was 55% higher. A barrier that rests on an extended curve is rough. Searching 47 defects again, with three times the random moves, found a state that was over 0.1 eV lower at 5 of their 154 stable charges (3%), all in oxides.", "definitions": "Q is the mass-weighted distance along the straight line from the higher charge's minimum (x = 0) to the lower's (x = 1). A charge's relaxation energy is its energy at the other's structure above its own minimum. Its phonon energy is from the cell's curvature along Q about that minimum, and its Huang–Rhys factor counts the phonons in its relaxation. A barrier on the curves is the least classical energy at which the two states meet, with the carrier at its band's edge. Tunnelling or a crossing off the line can make a real activation energy far lower, and a repulsive centre's field adds to it. Marcus's is (released − λ)²/4λ, for the mean relaxation energy λ, where the two are within twofold. A capture is inverted if it releases more than the final charge's relaxation energy. Light's energies are vertical ones, between the level and that band's edge. They're given where they lie in the gap and both charges keep the carrier on the defect, and don't show that it glows. A width is at half height, for a Gaussian. It takes one vibration along the line for all those in the cell, and so is narrower than they would give wherever soft and stiff ones both take part. A cross-section is for direct capture by many phonons alone, into one final structure, and is the coefficient over √(3kT/m), with the density-of-states mass. It leaves out capture through excited or hydrogen-like states, other vibrations, Auger capture and light, so a real one can be far larger. The carrier is taken to be in its band, though many oxides trap holes by themselves. A host's atom between the sites, with an empty site beside it, has sometimes just swung aside by about 1 Å, with its bonds whole. A small v is a vacancy.", "notes_with_values_in_HSE06_unless_they_name_another_method": ["Some of these results are doubtful; see the notes after them."], "band_gap_eV": {"HSE06": 3.21, "DD-r²SCAN": 3.69, "HISS": 4.06, "r²SCAN": 2.36}, "level_above_valence_band_eV": {"HSE06": 1.32, "DD-r²SCAN": 1.49, "HISS": 1.61, "r²SCAN": 0.84}, "distance_between_the_minima_u½Å": {"HSE06": 2.05, "DD-r²SCAN": 1.99, "HISS": 1.9, "r²SCAN": 2.11}, "longest_move_of_an_atom_Å": {"HSE06": 0.12, "DD-r²SCAN": 0.11, "HISS": 0.1, "r²SCAN": 0.12}, "part_of_each_relaxation_energy_from_ions_beyond_the_cell_eV": 0.14, "states": [{"charge": 3, "net_spin_μB": 1, "structure_in_HSE06": "One Ga lies between the sites, with 3 N at 1.86 to 2.05 Å, 1 W at 2.40 Å and 5 Ga at 2.46 to 2.70 Å. One W lies 0.78 Å from a 4-fold site of Ga, with 4 N at 1.90 to 2.46 Å and 1 Ga at 2.40 Å. Those two atoms are 2.40 Å apart.", "relaxation_energy_eV": {"HSE06": 0.6, "DD-r²SCAN": 0.62, "HISS": 0.64, "r²SCAN": 0.56}, "phonon_energy_meV": {"HSE06": 32, "DD-r²SCAN": 34, "HISS": 36, "r²SCAN": 30}, "Huang_Rhys_factor": {"HSE06": 16.0, "DD-r²SCAN": 16.0, "HISS": 15.0, "r²SCAN": 16.0}}, {"charge": 2, "net_spin_μB": 2, "structure_in_HSE06": "One Ga lies between the sites, with 3 N at 1.87 to 2.09 Å, 1 W at 2.38 Å and 5 Ga at 2.45 to 2.72 Å. One W lies 0.69 Å from a 4-fold site of Ga, with 4 N at 1.96 to 2.54 Å and 1 Ga at 2.38 Å. Those two atoms are 2.38 Å apart.", "relaxation_energy_eV": {"HSE06": 0.69, "DD-r²SCAN": 0.7, "HISS": 0.74, "r²SCAN": 0.65}, "phonon_energy_meV": {"HSE06": 33, "DD-r²SCAN": 34, "HISS": 37, "r²SCAN": 31}, "Huang_Rhys_factor": {"HSE06": 18.0, "DD-r²SCAN": 18.0, "HISS": 18.0, "r²SCAN": 18.0}}], "electron_capture": {"reaction": "W_i(+3) + e⁻ → W_i(+2)", "centre": "attractive", "energy_released_eV": {"HSE06": 1.89, "DD-r²SCAN": 2.2, "HISS": 2.45, "r²SCAN": 1.53}, "barrier_rests_on_an_extended_curve_in": "r²SCAN", "Marcus's_barrier_eV": {"HSE06": 0.6, "DD-r²SCAN": 0.89, "HISS": 1.12, "r²SCAN": 0.35}, "emitted_light_eV": {"HSE06": 1.2, "DD-r²SCAN": 1.49, "HISS": 1.71, "r²SCAN": 0.88}, "its_width_at_0_K_eV": {"HSE06": 0.42, "DD-r²SCAN": 0.42, "HISS": 0.44, "r²SCAN": 0.4}, "absorbed_light_that_frees_the_carrier_eV": {"HSE06": 2.5, "DD-r²SCAN": 2.82, "HISS": 3.09, "r²SCAN": 2.09}, "doubts_on_the_cross_section": "The coupling along the line is very weak, as it is where symmetry forbids it, so other vibrations, or a band just past the edge, may carry the capture. An attractive centre often captures much faster through its hydrogen-like states.", "direct_multiphonon_cross_section_at_300_K_cm²": {"HSE06": 1.3e-21, "DD-r²SCAN": 1.2e-23, "HISS": "under 1e-24", "r²SCAN": 1e-19}, "in_HSE06": {"coupling_eV_per_u½Å": 0.0022, "coupling_taken_at": "W_i(+3)", "Sommerfeld_factor_at_300_K": 22.0, "coefficient_at_300_K_cm³_per_s": 3.5e-14, "cross_section_cm²": {"150 K": 2.4e-22, "450 K": 7.7e-21}, "its_activation_energy_near_300_K_eV": 0.1}}, "hole_capture": {"reaction": "W_i(+2) + h⁺ → W_i(+3)", "centre": "repulsive", "energy_released_eV": {"HSE06": 1.32, "DD-r²SCAN": 1.49, "HISS": 1.61, "r²SCAN": 0.84}, "barrier_rests_on_an_extended_curve_in": "HSE06, DD-r²SCAN, HISS and r²SCAN", "barrier_on_the_curves_eV": {"r²SCAN": 0.02}, "Marcus's_barrier_eV": {"HSE06": 0.18, "DD-r²SCAN": 0.26, "HISS": 0.3, "r²SCAN": 0.02}, "emitted_light_eV": {"HSE06": 0.72, "DD-r²SCAN": 0.87, "HISS": 0.96, "r²SCAN": 0.28}, "absorbed_light_that_frees_the_carrier_eV": {"HSE06": 2.01, "DD-r²SCAN": 2.2, "HISS": 2.34, "r²SCAN": 1.49}, "doubts_on_the_cross_section": "A point charge overstates the repulsion of so heavy or weakly screened a carrier.", "direct_multiphonon_cross_section_at_300_K_cm²": {"HSE06": 8.6e-22, "DD-r²SCAN": 1.2e-22, "HISS": 5.1e-23, "r²SCAN": 2.6e-20}, "its_range_among_the_hybrids_in_decades": 1.2, "in_HSE06": {"coupling_eV_per_u½Å": 0.0061, "coupling_taken_at": "W_i(+3)", "Sommerfeld_factor_at_300_K": 7.2e-05, "coefficient_at_300_K_cm³_per_s": 8.6e-15, "cross_section_cm²": {"150 K": 1.9e-23, "450 K": 7.1e-21}, "its_activation_energy_near_300_K_eV": 0.14}}, "agreement_between_methods": {"the_level_lies": {"in the gap's lower half": "HSE06, DD-r²SCAN, HISS and r²SCAN"}, "the_lower_barrier_on_the_curves_is": {"the hole's": "HSE06, DD-r²SCAN, HISS and r²SCAN"}, "the_electron's_capture_is": {"inverted": "HSE06, DD-r²SCAN, HISS and r²SCAN"}, "the_hole's_capture_is": {"inverted": "HSE06, DD-r²SCAN, HISS and r²SCAN"}, "range_of_λ_among_the_hybrids_as_percent_of_its_mean": 7}, "atoms_in_HSE06": {"orbital_that_takes_the_carrier": "By Löwdin's projections at x = 0.5 and one k-point, which can make like atoms differ, it has 68% on W1 (mostly d), 8% on N2 (mostly p) and 8% on N3 (mostly p), and 1% on the half of the atoms that is furthest from the defect.", "bonds_and_near_distances_that_change_most_Å_from_+3_to_+2": ["Ga6–N2 2.041 → 1.952", "Ga5–N3 2.038 → 1.951", "N2–W1 1.899 → 1.982", "N3–W1 1.900 → 1.981", "N7–W1 2.461 → 2.538", "Ga4–N3 2.015 → 1.968"], "columns": "atom | place at x = 0, in Å from the defect's middle | move to x = 1, in Å | moments at x = 0 and 1, in μB | Bader charges likewise", "nearest_atoms": ["W1 | 0.54 -0.31 -1.03 | 0.08 -0.04 0.07 | 0.70 1.42 | 1.85 1.60", "Ga1 | -0.54 0.31 1.03 | 0.03 -0.02 0.01 | 0.01 0.04 | 1.10 1.00", "N1 | 0.65 -0.38 2.29 | -0.01 0.01 0.07 | 0.05 0.05 | -1.70 -1.70", "N2 | -1.01 -1.40 -1.07 | -0.04 -0.01 -0.04 | 0.00 0.06 | -1.59 -1.64", "N3 | 0.72 1.58 -1.07 | -0.01 0.04 -0.04 | 0.00 0.06 | -1.59 -1.64", "N4 | 2.24 -1.29 -0.99 | 0.07 -0.04 -0.01 | 0.06 0.04 | -1.62 -1.65", "N5 | -2.37 -0.39 1.64 | -0.01 0.00 0.02 | 0.00 -0.01 | -1.70 -1.70", "N6 | -0.84 2.24 1.65 | 0.00 0.01 0.02 | 0.00 -0.01 | -1.70 -1.70", "Ga2 | -0.92 -1.54 2.61 | -0.02 0.00 0.01 | 0.00 0.01 | 1.66 1.66", "N7 | 0.71 -0.40 -3.48 | -0.01 0.01 -0.01 | 0.06 0.06 | -1.69 -1.69", "Ga3 | 0.87 1.56 2.61 | -0.01 0.02 0.01 | 0.00 0.01 | 1.66 1.66", "Ga4 | -0.95 2.47 -0.37 | 0.03 -0.03 -0.01 | 0.00 0.01 | 1.68 1.67", "Ga5 | 0.71 1.55 -3.11 | -0.01 0.00 0.04 | 0.01 0.03 | 1.67 1.69", "Ga6 | -0.99 -1.38 -3.12 | 0.00 0.01 0.04 | 0.01 0.03 | 1.68 1.69"]}, "curves_in_HSE06": {"columns": "x | Q in u½Å | the cell's energy in eV above its own minimum, of W_i(+3) | of W_i(+2). Brackets mark a point that the curve leaves out, as one charge's electrons are changing their state there or before it, and a dash one that wasn't obtained.", "points": ["-2.29 | -4.71 | 2.577 | –", "-1.66 | -3.41 | 1.388 | (3.113)", "-1.08 | -2.21 | 0.595 | 2.282", "-0.52 | -1.06 | 0.139 | 1.247", "0.00 | 0.00 | 0.000 | 0.547", "0.25 | 0.51 | 0.033 | 0.309", "0.50 | 1.03 | 0.130 | 0.138", "0.75 | 1.54 | 0.292 | 0.034", "1.00 | 2.05 | (0.458) | 0.000", "1.50 | 3.09 | (0.865) | 0.140", "2.04 | 4.19 | (1.616) | 0.599", "2.60 | 5.33 | (2.715) | 1.398", "3.18 | 6.53 | (4.219) | 2.597"]}, "host_crystal": {"primitive_cell_Å": ["3.1839 0.0000 0.0000", "-1.5920 2.7574 0.0000", "0.0000 0.0000 5.1846"], "supercell_matrix": [[3, -1, 1], [-2, -3, 2], [1, -2, -2]], "nearest_image_Å": 12.6, "means_over_directions_in_r²SCAN": {"optical_permittivity": 5.43, "static_permittivity": 9.95, "mean_longitudinal_optical_phonon_meV": 91}, "masses_of_one_band_and_valley_in_HSE06": {"electron": {"density_of_states": 0.2, "harmonic_mean": 0.2}, "hole": {"density_of_states": 1.4, "harmonic_mean": 0.51}}}, "notes_on_the_results": {"notes_with_values_in_HSE06_unless_they_name_another_method": ["This W_i(+3) lies 0.37 eV above the lowest that was found at that charge, and so is metastable. The level between the two charges' lowest states is at 1.69 eV from the valence band's edge.", "In HSE06, DD-r²SCAN, HISS and r²SCAN the carrier changes its orbital on the defect between the minima. The curves keep to one orbital, so barriers beyond that change are less sure."]}, "run_times": ["HSE06 relaxation and search for lower electronic states in our DFT code, 4 runs (157 atoms): 23 to 51 s each on one H100.", "HSE06 in our DFT code: both charges' relaxations, the points of both curves, and the searches for lower electronic states (157 atoms): 253 s on one H100.", "HSE06 relaxation of the perfect supercell, and band edges in the primitive cell, in our DFT code (156 atoms): 19 s on one H200.", "HSE06 electron–phonon couplings with the band edges in our DFT code (157 atoms): 165 s on one H100.", "DD-r²SCAN in our DFT code: both charges' relaxations, the points of both curves, and the searches for lower electronic states (157 atoms): 294 s on one H100.", "DD-r²SCAN relaxation of the perfect supercell, and band edges in the primitive cell, in our DFT code (156 atoms): 17 s on one H200.", "HISS in our DFT code: both charges' relaxations, the points of both curves, and the searches for lower electronic states (157 atoms): 325 s on one H100.", "HISS relaxation of the perfect supercell, and band edges in the primitive cell, in our DFT code (156 atoms): 28 s on one H200.", "r²SCAN in our DFT code: both charges' relaxations, the points of both curves, and the searches for lower electronic states (157 atoms): 994 s on 32 vCPUs (AMD EPYC).", "r²SCAN relaxation of the perfect supercell, and band edges in the primitive cell, in our DFT code (156 atoms): 12 s on one H200."]}